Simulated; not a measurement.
{"formula": "FeNpI6", "space_group": "P-31m", "property": "orbital make-up of the electronic states", "method": {"name": "r²SCAN+U+rVV10 (U = 2.5 eV on Fe), with Löwdin's projections of the states", "program": "our DFT code", "known_error": "In our tests on eleven compounds of Cr to Ni, VASP's U, which acts on other orbitals than our DFT code's, gave the d states 1 to 9 points more of the valence edge, in one made the lowest empty state another band's, and moved the d states' centre up by up to 0.4 eV and the anion's p down by up to 0.6 in the five where those were compared, while another choice of orbitals often changes a share by 10 to 60% of itself."}, "notes": ["Our DFT code projects the states on free atoms' orbitals, made orthogonal by Löwdin's method, and our own script averages over energy, so counts and shares are approximate.", "A shell's centre is the mean energy of the middle 80% of its filled states, over all its element's atoms, and its marks are the means around their 10% and 90% points. Its count includes its share of the bonds, so a formally empty shell has one too.", "Energies are from the valence-band top, and states are counted down to −12 eV, or −17 for Np 6d and I 5p. A shell may have gaps between its marks, so its centre is a mean and needn't be a level. Weight in a distant band can pull a mark far out, and the centre too.", "The U lowers the filled states of the shell that it acts on and raises the empty ones, so these figures depend on its size.", "In reality the 5f states of Np are much changed by spin–orbit coupling and by correlation, which are left out, so their figures are only a rough guide.", "The shares of the highest filled and the lowest empty state are means over any states that are degenerate with them. Those within 0.3 eV can differ, since a flatter band nearby can outweigh that state.", "The rest of the states lies in shells that aren't named, such as most elements' outer s, or in no orbital, as between the atoms. Most metals' empty p shells aren't projected on, so their neighbours' counts and shares take in part of that weight.", "The d shell of Np is wide enough to take in part of the neighbours' states, so its weight in the filled states can be too high.", "These states are calculated without spin–orbit coupling, which would split I 5p.", "The remaining notes are on the crystal's structure and ground state.", "A partly filled 5f shell has several states in r²SCAN, and a calculation can end in one that is up to 0.1 eV per atom above the lowest, with another gap and another ranking of the magnetic orders.", "The ground state's moments on neptunium are the spins alone, without the orbital moments that spin–orbit coupling brings. The real moments on neptunium, and their order, may be quite different, or they may vanish.", "r²SCAN puts the filled 5f levels of neptunium too high and the empty ones too low, so the real gap may be much wider than r²SCAN's, as it was by 1.5 to 2 eV in our tests of three dioxides.", "The ground state leaves out spin–orbit coupling, which may narrow its gap.", "r²SCAN+U+rVV10 can choose the wrong magnetic order, or give one to a crystal that really has none."], "caution": "The crystal's structure or ground state is in some doubt; see the notes after the results.", "values": {"filled_shells": {"Fe 3d": {"electrons_per_atom": 6.3, "centre_eV": -4.31, "lower_mark_eV": -5.4, "upper_mark_eV": -1.1}, "Np 6d": {"electrons_per_atom": 2.4, "centre_eV": null, "lower_mark_eV": null, "upper_mark_eV": -1.2}, "Np 5f": {"electrons_per_atom": 4.0, "centre_eV": -0.92, "lower_mark_eV": -1.7, "upper_mark_eV": -0.4}, "I 5p": {"electrons_per_atom": 5.2, "centre_eV": -1.68, "lower_mark_eV": -3.2, "upper_mark_eV": -0.5}}, "shares_within_0.3_eV_of_the_valence_band_top_percent": {"I 5p": 81, "Np 5f": 16, "Fe 3d": 2, "Np 6d": 1, "the rest": 1}, "shares_within_0.3_eV_of_the_conduction_band_bottom_percent": {"Np 5f": 79, "I 5p": 19, "Fe 3d": 1, "the rest": 1}, "shares_of_the_highest_filled_state_percent": {"I 5p": 83, "Np 5f": 16}, "shares_of_the_lowest_empty_state_percent": {"Np 5f": 87, "I 5p": 10, "Fe 3d": 3, "the rest": 1}, "other_spins_edge_below_the_valence_band_top_eV": 0.07, "other_spins_edge_above_the_conduction_band_bottom_eV": 0.82, "top_and_bottom_have_opposite_spins": false}, "structure": {"cell": {"a": 7.249, "c": 6.972}, "sites": [["Fe", "1a", 0, 0, 0], ["Np", "1b", 0, 0, 0.5], ["I", "6k", 0.3249, 0, 0.2329]], "relaxed_in": "r²SCAN+U+rVV10 (U = 2.5 eV on Fe)", "starting_structure": "a calculated one from the Alexandria database"}, "ground_state": {"method": "r²SCAN+U+rVV10", "program": "our DFT code", "energy_above_hull_meV_per_atom": 13, "magnetic_order": "ferrimagnetic"}, "notes_on_the_results": {"notes": ["Part of Np 6d lies far down, among the s bands, which pull its lower mark down to −11.9 eV, and can pull its centre too, which comes out at −3.44 eV, so neither is given as a value.", "The remaining notes are on the crystal's structure and ground state.", "Relaxing the crystal in its magnetic order failed or led to another order, so its structure is not its own minimum.", "The electrons with a U may settle in several states, and this is the lowest that a search found in this cell."]}, "run_times": {"this_property": ["Our DFT code, r²SCAN+U+rVV10 single point with density of states (32 atoms, 3×3×3 k-mesh, 180-point k-mesh for the density of states, spin-polarised): 15 min on 16 vCPUs (Intel Xeon)."]}}